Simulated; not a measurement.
{"formula": "NiPt", "space_group": "P4/mmm", "property": "Bader charges", "method": {"name": "r²SCAN, with Bader's analysis of the density", "program": "our DFT code", "known_error": "In our tests on over 100 crystals, our DFT code's and VASP's mean charges of an element differed by 0.01 e in the median, and by about 0.3 e at most, in perchlorates, where our DFT code's match a calculation with all the electrons."}, "notes": ["A Bader charge is not an oxidation state: in a salt it's usually smaller, and in an alloy it also counts how the atoms share the space.", "Our own script averages the atoms' charges, and gives any maximum of the density on a bond between two like atoms of a non-metal or metalloid to those atoms.", "Electrons between the atoms, as in an electride, count as an atom's unless the density has a maximum there.", "The values leave out spin–orbit coupling.", "The remaining notes are on the crystal's structure and ground state.", "r²SCAN can give a metal moments that are too large, or that the real one lacks, and can choose the wrong order."], "caution": "The crystal's structure or ground state is in some doubt; see the notes after the results.", "values": {"mean_charges_e": {"Ni": 0.43, "Pt": -0.43}, "mean_basin_volumes_Å3": {"Ni": 9.9, "Pt": 16.4}}, "structure": {"cell": {"a": 2.71, "c": 3.572}, "sites": [["Ni", "1a", 0, 0, 0], ["Pt", "1d", 0.5, 0.5, 0.5]], "relaxed_in": "r²SCAN", "starting_structure": "a calculated one from the Materials Project"}, "ground_state": {"method": "r²SCAN", "program": "our DFT code", "energy_above_hull_meV_per_atom": 0, "magnetic_order": "ferromagnetic"}, "notes_on_the_results": {"notes": ["The remaining notes are on the crystal's structure and ground state.", "Learned potentials relaxed some other structures of this formula and put them higher, and DFT didn't calculate them, so one may still be lower."]}, "run_times": {"this_property": ["Our DFT code, r²SCAN single point with Bader charges (2 atoms, 7,776 k-points, spin-polarised): 44 s on 4 vCPUs (Intel Xeon)."]}}